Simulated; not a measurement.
{"formula": "ScMgZn2", "space_group": "Fm-3m", "property": "electron–phonon coupling and superconductivity", "method": {"name": "Harmonic phonons and their coupling to the electrons by linear response in r²SCAN, without spin–orbit coupling, and then the isotropic Eliashberg equations, with an assumed μ* of 0.13, the conventional value (arXiv:cond-mat/9604124), which we take at the phonons' root mean square energy", "program": "dft", "known_error": "In our tests on 39 superconductors it gave 0.3 to 5.5 times the measured transition temperature, and typically 1.3 times, on 20 its λ was typically 1.5 times the value inferred from experiment, and a few metals that hardly superconduct, or don't, got transitions of up to 12 K."}, "notes": ["The mesh of phonons stands for a supercell 14 Å wide. The electrons' smearing of 0.4 eV, with which the phonons were calculated, can hide a weak charge-density wave. For the sums over the Fermi surface, the phonons and their coupling were interpolated onto a much denser mesh.", "A transition temperature of zero means that none was found down to 0.1 K."], "caution": "Some of these results are doubtful; see the notes after them.", "values": {"electron_phonon_coupling_lambda": 0.26, "lambda_by_the_element_that_moves": {"Sc": 0.06, "Mg": 0.04, "Zn": 0.15}, "three_lowest_branches_share_of_lambda_percent": 42, "most_strongly_coupled_share_of_the_zone_that_gives_half_of_lambda_percent": 44, "superconducting_temperature_K": 0.0, "superconducting_temperature_at_other_mu_star_K": {"0.10": 0, "0.16": 0}, "superconducting_temperature_anisotropic_K": 0.0, "sommerfeld_coefficient_with_phonon_enhancement_mJ_per_K2_per_mol_of_formula_units": 3.8, "states_of_both_spins_at_fermi_level_per_eV_per_atom": 0.32, "plasma_energy_eV": 5.7, "root_mean_square_fermi_speed_1e6_m_per_s": 0.82, "coupling_weighted_logarithmic_mean_phonon_energy_meV": 16, "coupling_weighted_root_mean_square_phonon_energy_meV": 20, "lambda_times_mean_square_phonon_energy_meV2": 100, "phonon_energy_below_which_half_of_lambda_lies_meV": 15, "highest_phonon_energy_meV": 34}, "structure": {"cell": {"a": 6.537}, "sites": [["Sc", "4a", 0, 0, 0], ["Mg", "4b", 0.5, 0.5, 0.5], ["Zn", "8c", 0.25, 0.25, 0.25]], "relaxed_in": "r²SCAN", "starting_structure": "a calculated one from the Open Quantum Materials Database"}, "ground_state": {"method": "r²SCAN", "program": "dft", "energy_above_hull_meV_per_atom": 0, "magnetic_order": "none"}, "notes_on_the_results": {"notes": ["With an eighth of the points on the mesh for the Fermi surface, λ comes out within 1%. The full mesh's density of states is within 3% of the converged one. The phonons' own mesh wasn't refined. The phonons were calculated directly at none of the wavevectors that would double the primitive cell, so an instability there could be missed."]}, "run_times": {"this_property": ["r²SCAN single point (4 atoms, 5×5×5 k-mesh): 4 s on 4 vCPUs (Intel Xeon).", "r²SCAN relaxation, 2 runs (4 atoms): 5 s (8×8×8 k-mesh, 3 steps) and 8 s (15×15×15 k-mesh, 2 steps) on 4 vCPUs (Intel Xeon).", "r²SCAN DFPT electron–phonon coupling with its ground state, Boltzmann resistivity and Eliashberg equations (4 atoms, 9×9×9 k-mesh, 3×3×3 q-mesh, 26×26×26 fine k- and q-mesh): 10 min on 16 vCPUs (Intel Xeon).", "Together these used 2.7 vCPU-hours."]}}